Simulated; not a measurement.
{"formula": "Ba2Ag2CuMgF14", "space_group": "P-1", "property": "Bader charges", "method": {"name": "r²SCAN+U (U = 3 eV on Cu), with Bader's analysis of the density", "program": "our DFT code", "known_error": "In our tests on over 100 crystals, our DFT code's and VASP's mean charges of an element differed by 0.01 e in the median, and by about 0.3 e at most, in perchlorates, where our DFT code's match a calculation with all the electrons."}, "notes": ["Sites are numbered by element in the order of the structure's list, and are given only where an element's atoms differ by 0.05 e or more.", "A Bader charge is not an oxidation state: in a salt it's usually smaller, and in an alloy it also counts how the atoms share the space.", "Our own script averages the atoms' charges, and gives any maximum of the density on a bond between two like atoms of a non-metal or metalloid to those atoms.", "The remaining notes are on the crystal's structure and ground state.", "r²SCAN+U can choose the wrong magnetic order, or give one to a crystal that really has none.", "Where Cu is beyond divalent, the gap and the moments can be false: r²SCAN with a U gave both to LaCuO₃, whose films are paramagnetic metals (Wang et al., arXiv:2504.07369, 2025)."], "caution": "The crystal's structure or ground state is in some doubt; see the notes after the results.", "structure": {"cell": {"a": 5.251, "b": 7.496, "c": 14.805, "alpha": 89.54, "beta": 89.91, "gamma": 69.6}, "sites": [["Ag", "2i", 0.3651, 0.2341, 0.127], ["Ag", "2i", 0.4002, 0.2334, 0.627], ["Ba", "2i", 0.2375, 0.3687, 0.3788], ["Ba", "2i", 0.3933, 0.3682, 0.879], ["Cu", "1a", 0, 0, 0], ["Cu", "1b", 0, 0, 0.5], ["Mg", "2i", 0.0491, 0.0016, 0.7502], ["F", "2i", 0.0465, 0.0811, 0.3806], ["F", "2i", 0.0681, 0.2217, 0.2195], ["F", "2i", 0.0647, 0.2743, 0.5441], ["F", "2i", 0.1268, 0.9173, 0.1194], ["F", "2i", 0.1234, 0.3471, 0.7291], ["F", "2i", 0.1459, 0.5089, 0.0885], ["F", "2i", 0.2292, 0.1517, 0.0061], ["F", "2i", 0.293, 0.7781, 0.2803], ["F", "2i", 0.3807, 0.8469, 0.494], ["F", "2i", 0.3548, 0.0257, 0.8331], ["F", "2i", 0.3389, 0.7255, 0.9559], ["F", "2i", 0.3447, 0.5091, 0.5896], ["F", "2i", 0.3801, 0.9728, 0.6668], ["F", "2i", 0.4766, 0.6485, 0.7713]], "relaxed_in": "r²SCAN+U (U = 3 eV on Cu)", "starting_structure": "a calculated one from the Materials Project"}, "values": {"mean_charges_e": {"Ag": 1.56, "Ba": 1.76, "Cu": 1.46, "Mg": 1.81, "F": -0.71}, "charges_of_unlike_sites_e": {"F1": -0.79, "F2": -0.74, "F3": -0.69, "F4": -0.79, "F5": -0.68, "F6": -0.67, "F7": -0.67, "F8": -0.74, "F9": -0.67, "F10": -0.73, "F11": -0.69, "F12": -0.67, "F13": -0.73, "F14": -0.68}, "mean_basin_volumes_Å3": {"Ag": 12.3, "Ba": 23.0, "Cu": 8.9, "Mg": 5.1, "F": 13.5}}, "ground_state": {"method": "r²SCAN+U", "program": "our DFT code", "energy_above_hull_meV_per_atom": 53, "magnetic_order": "antiferromagnetic"}, "notes_on_the_results": {"notes": ["The remaining notes are on the crystal's structure and ground state.", "The crystal's structure is within 0.1 Å of space group C2/c.", "The crystal has moments on Ag, which has no U, and in our tests on such compounds the gap in r²SCAN+U was typically a third of HSE06's."]}, "run_times": {"this_property": ["Our DFT code, r²SCAN+U single point with Bader charges (80 atoms, 48 k-points, spin-polarised): 3.1 min on 32 vCPUs (AMD EPYC)."]}}